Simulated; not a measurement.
{"formula": "MoCoNi", "space_group": "Imm2", "property": "relaxed structure and formation energy", "method": {"name": "r²SCAN", "program": "dft", "known_error": "On magnetic metals in our tests, it missed measured formation enthalpies by 0.08 eV per atom and volumes by 2% on average. Its competing phases and elements may have used any of our builds. Put on one zero, their energies agreed within 0.13 meV per atom in nine of ten, but about one magnetic run in fifty ended in another state."}, "notes": ["A learned potential took the relaxation's first steps, and DFT finished it. No distortion of lower symmetry was looked for, except any that an order of spins or orbitals brings, so the crystal may be unstable against one.", "The hull is built from a list of measured and predicted phases of these elements, in the same method. Most of those were relaxed by a learned potential and then loosely by DFT, which in a few left the potential's cell as it was.", "In our tests the cohesive energies of 22 transition metals missed by 0.4 eV per atom on average, and a compound carries its elements' errors in proportion.", "The states at the Fermi level are averaged over about 0.1 eV.", "The formation energy is relative to bcc Mo, ferromagnetic fcc Co (lower in r²SCAN than its usual form) and ferromagnetic fcc Ni.", "Our list of phases has no other structure of this formula, so none was compared.", "r²SCAN puts the magnetic metals Cr, Fe and Co too low in energy beside many of their compounds, so one that has been made can seem unstable, most of all where that element is among its competing phases. In our tests, the formation energies of CoSb, Co₂P, Zr₂Co, HfCo₂, FeGe, FeSi and Cr₃Si lay about 0.1 to 0.2 eV per atom above measured ones, but those of Pt's alloys with Cr or Fe (CrPt₃, FePt, FePt₃ and Fe₃Pt) lay about as far below.", "r²SCAN can give a metal moments that are too large, or that the real one lacks, and can choose the wrong order."], "structure": {"cell": {"a": 2.667, "b": 3.531, "c": 7.723}, "sites": [["Mo", "2a", 0, 0, 0], ["Co", "2a", 0, 0, 0.3295], ["Ni", "2a", 0, 0, 0.6703]], "relaxed_in": "r²SCAN", "before_relaxation": {"source": "a calculated one from the Alexandria database", "space_group": "Imm2", "cell": {"a": 2.613, "b": 3.643, "c": 7.743}, "sites": [["Mo", "2a", 0, 0, 0], ["Co", "2a", 0, 0, 0.3316], ["Ni", "2a", 0, 0, 0.6719]]}}, "values": {"formation_energy_eV_per_atom": 0.08, "energy_above_hull_meV_per_atom": 105, "cohesive_energy_eV_per_atom": 4.92, "band_gap_eV": 0.0, "states_at_fermi_level_per_eV_per_atom": 0.69, "unenhanced_sommerfeld_coefficient_mJ_per_K2_per_mol_of_atoms": 1.63, "density_g_per_cm3": 9.75, "volume_Å3_per_atom": 12.12, "magnetic_order": "antiferromagnetic", "kind_of_order_is_decided_in_this_method": true, "net_moment_μB_per_formula_unit": 0.0, "dimensions_of_bonding": 3, "is_polar": true, "nearest_neighbours_Å": {"Co–Ni": 2.53, "Mo–Co": 2.54}, "neighbours": {"Mo": "5 Co (1 at 2.54 and 4 at 2.57 Å), 5 Ni (1 at 2.55 and 4 at 2.57 Å) and 2 Mo at 2.67 Å [cuboctahedron]", "Co": "5 Ni (4 at 2.53 and 1 at 2.63 Å), 5 Mo (1 at 2.54 and 4 at 2.57 Å) and 2 Co at 2.67 Å [cuboctahedron]", "Ni": "5 Co (4 at 2.53 and 1 at 2.63 Å), 5 Mo (1 at 2.55 and 4 at 2.57 Å) and 2 Ni at 2.67 Å [cuboctahedron]"}, "lowest_mixture_of_other_formulas": [{"formula": "Co3Ni", "space_group": "P6_3/mmc", "share_of_atoms": 0.444, "formation_energy_eV_per_atom": -0.021, "structure_is_from": "the Materials Project"}, {"formula": "MoNi3", "space_group": "Pmmn", "share_of_atoms": 0.296, "formation_energy_eV_per_atom": -0.054, "structure_is_from": "the Materials Project"}, {"formula": "Mo", "share_of_atoms": 0.259}], "energy_above_that_mixture_meV_per_atom": 105}, "run_times": {"relaxation_and_ground_state": ["The learned potential PET-OMat, first guess at the structure, which DFT may not use (3 atoms): 14 s on 4 vCPUs (Intel Xeon).", "r²SCAN single point, 11 runs: from 8 s (3 atoms, 1,125 k-points, light settings) to 33 s (6 atoms, 588 k-points, spin-polarised, light settings) on 4 vCPUs, summing to 3.6 min.", "r²SCAN single point, 7 runs (spin-polarised): from 19 s (6 atoms, 800 k-points, light settings) to 46 s (12 atoms, 480 k-points, light settings) on 16 vCPUs, summing to 3.9 min.", "r²SCAN relaxation (3 atoms, 1,125 k-points, spin-polarised, 8 steps): 61 s on 4 vCPUs (Intel Xeon).", "r²SCAN relaxation, 5 runs (spin-polarised): from 16 s (6 atoms, 525 k-points, 6 steps) to 63 s (6 atoms, 3,200 k-points, 5 steps) on 16 vCPUs (AMD EPYC), summing to 3.5 min.", "r²SCAN single point with band energies (6 atoms, 3,200 k-points, bands at 788 k-points, spin-polarised): 79 s on 16 vCPUs (AMD EPYC).", "Together these used 2.7 vCPU-hours."]}}